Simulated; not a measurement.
{"formula": "V3GaN", "space_group": "Cmcm", "property": "magnetocrystalline anisotropy and orbital moments", "method": {"name": "r²SCAN with spin–orbit coupling, in the projected form, by second variation, summed by tetrahedra, without the spins' canting", "program": "dft", "known_error": "On 20 ferromagnetic metals in our tests, given their measured structures and orders, it had the measured easy direction for 16 and the anisotropy constant within a factor of two for 10, but another order can reverse its sign. r²SCAN has no unique form for spins that can tilt. On 60 random magnets with small cells, in the DFT code but with smearing, older PAW data and coarser k-meshes, the spin–orbit part in its multicollinear form, which we trust less, differed from the projected form's by a median of 21%, and had the other sign for 6."}, "notes": ["In the calculated order, spins are opposed in all of the V2–V2 pairs at 2.67 Å and in all of the V1–V2 pairs at 2.71 Å. An element's sites are numbered as they come in the structure. The real crystal's pattern can be another.", "The anisotropy is for 0 K, and includes the dipolar energy. We haven't tested the orbital moments against measurements."], "caution": "The crystal's structure or ground state is in some doubt; see the notes after the results.", "structure": {"cell": {"a": 2.972, "b": 10.167, "c": 7.837}, "sites": [["V", "4c", 0, 0.0326, 0.25], ["V", "8f", 0, 0.3738, 0.0463], ["Ga", "4c", 0, 0.741, 0.25], ["N", "4a", 0, 0, 0]], "relaxed_in": "r²SCAN", "starting_structure": "a calculated one from the Materials Project"}, "values": {"anisotropy_constant_MJ_per_m3": 0.098, "anisotropy_energy_meV_per_magnetic_atom": 0.012, "easy_axis": "c", "hard_axis": "a", "direction_is_clear_of_the_k_point_error": true, "orbital_moments_μB": {"spins along c": {"V1": -0.013, "V2": -0.008}, "spins along b": {"V1": -0.001, "V2": -0.008}}}, "ground_state": {"method": "r²SCAN", "program": "dft", "energy_above_hull_meV_per_atom": 4, "magnetic_order": "antiferromagnetic", "kind_of_order_is_decided_in_this_method": false}, "notes_on_the_results": {"notes": ["Spin–orbit coupling is added to the collinear state by second variation. In r²SCAN the spin moments within atomic spheres are V1 ±0.36, V2 ±0.52 μB.", "The easiest direction is c. Spins along b cost 0.0121 meV per magnetic atom more, and along a, the hardest, 0.0125. The barrier between the first two is K = 0.098 MJ/m³, to within about 0.012 from the k-points and how they are summed.", "In meV per magnetic atom, the energy along b less that along c is made of +0.0053 from spin–orbit coupling in second variation with smearing, +0.0024 from removing the smearing and +0.0044 from the dipolar fields between the atoms (without a sample's shape). Half the change in each element's spin–orbit energy is V +0.0011, Ga +0.0034, N +0.0000. That splits what two elements cause together equally between them, and would add up to the first part if second order were exact.", "Orbital moments are means over a site's atoms, projected on orthogonalised (Löwdin) atomic orbitals, in second variation, and positive where parallel to the atom's spin.", "The dipolar part is summed over the spin density of the run without spin–orbit coupling. It leaves out each atom's field on itself, taking an atom to be all the points that lie nearest to it. With touching spheres as the atoms, it would be +0.0043 meV per magnetic atom, in place of +0.0044.", "In its projected form, r²SCAN sees the spin density only along the direction that is being tested, so a tilt of the spins away from that direction has no exchange field. Symmetry lets the spins cant when they lie along some of these directions. The projected form leaves out the energy of that canting, which can exceed the whole anisotropy, and reverse its sign.", "The finest k-mesh has 10,800 points. The directions' energies are summed on it by tetrahedra, which have no smearing but converge more slowly with the k-mesh. The density, the spin and orbital moments and the elements' shares have a Gaussian smearing of 0.1 eV. The PAW data and the cutoff, of 561 eV, are the defaults of the DFT code.", "The remaining notes are on the crystal's structure and ground state.", "The magnetic order is undecided, since the lowest states are too close to rank with confidence. DFT often gives a metal weak moments that the real one lacks, so this one's may not be real."]}, "run_times": {"this_property": ["r²SCAN single point (10 atoms, 400 k-points, spin-polarised): 94 s on 4 vCPUs (Intel Xeon).", "NumPy and SciPy, dipolar sum over the spin density: 9 s on 4 vCPUs (Intel Xeon).", "r²SCAN single point with force-theorem magnetic anisotropy, continued from the converged state, 2 runs (10 atoms, 400 k-points, spin-polarised): 15 min (3,200-point k-mesh for the non-self-consistent bands) and 41 min (10,800-point k-mesh for the non-self-consistent bands) on 4 vCPUs (Intel Xeon).", "Together these used 3.8 vCPU-hours."]}}